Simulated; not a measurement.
{"formula": "AuGe2", "space_group": "Pnnm", "property": "Bader charges", "method": {"name": "r²SCAN, with Bader's analysis of the density", "program": "our DFT code", "known_error": "In our tests on over 100 crystals, our DFT code's and VASP's mean charges of an element differed by 0.01 e in the median, and by about 0.3 e at most, in perchlorates, where our DFT code's match a calculation with all the electrons."}, "notes": ["A Bader charge is not an oxidation state: in a salt it's usually smaller, and in an alloy it also counts how the atoms share the space.", "Our own script averages the atoms' charges, and gives any maximum of the density on a bond between two like atoms of a non-metal or metalloid to those atoms.", "Electrons between the atoms, as in an electride, count as an atom's unless the density has a maximum there.", "The values leave out spin–orbit coupling."], "structure": {"cell": {"a": 5.201, "b": 6.435, "c": 3.563}, "sites": [["Au", "2a", 0, 0, 0], ["Ge", "4g", 0.1763, 0.3696, 0]], "relaxed_in": "r²SCAN", "starting_structure": "a calculated one from the Alexandria database"}, "values": {"mean_charges_e": {"Au": -0.75, "Ge": 0.37}, "mean_basin_volumes_Å3": {"Au": 22.8, "Ge": 18.4}}, "ground_state": {"method": "r²SCAN", "program": "our DFT code", "energy_above_hull_meV_per_atom": 83, "magnetic_order": "none"}, "run_times": {"this_property": ["Our DFT code, r²SCAN single point with Bader charges (6 atoms, 756 k-points): 23 s on 4 vCPUs (AMD EPYC)."]}}